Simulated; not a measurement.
{"property": "capture of carriers at a defect's level", "host": "monoclinic HfO₂", "formula": "HfO2", "space_group": "P2_1/c", "defect": "Co on a site of Hf", "symbol": "Co_Hf", "level": "(-1/-2)", "series": ["Capture at the levels of Co_Hf in monoclinic HfO₂", "Capture at the (-1/-2) level of Co_Hf in monoclinic HfO₂, alone and with a neighbouring defect", "Capture at the (-1/-2) level of defects on a site of Hf in monoclinic HfO₂", "Capture at the (-1/-2) level of Co on a cation's site, in several hosts"], "method": "Every value is calculated by DFT, and not measured, in our plane-wave PAW DFT code. Each is under its method's name: the screened hybrid HSE06; DD-r²SCAN, which is r²SCAN with a share of 1/ε∞ = 0.22 of unscreened exact exchange; the middle-range hybrid HISS; or plain r²SCAN, whose gap is too narrow. The cell has 144 sites, on r²SCAN's lattice, with one mean-value k-point and smooth cutoffs centred on 510 eV (HSE06 and HISS) and 540 eV (DD-r²SCAN and r²SCAN). Each charge's start came from a search of many sites, shapes and spins in r²SCAN and HSE06. HSE06 relaxed those starts. To find two states that a downhill path joins, one charge's structure is then given the other charge and relaxed. Each method relaxed both states at those spins, and followed each along the line through the minima, with closed shells kept unpolarised. Lower electronic states were searched for at both minima's structures, and not at the other points. The points take a looser SCF tolerance than the default, which moved a test's energy by under 0.2 meV. Where the carrier leaves its orbital on the defect, the difference of the two curves is extended as a straight line. Levels have Kumagai and Oba's correction (Phys. Rev. B 89, 195205), and count from that method's own band edges. The ions beyond the cell are added, as a second vibration that a point charge displaces, to the relaxation energies, Huang–Rhys factors, light, barriers and cross-sections. Cross-sections follow Alkauskas, Yan and Van de Walle (Phys. Rev. B 90, 075202), on each method's anharmonic curves. All take HSE06's electron–phonon coupling with the bands within 26 meV of the edge, uncorrected for the cell's charge, and a point charge's Sommerfeld factor at HSE06's harmonic mean mass. That analysis is by our own code. There is no spin–orbit coupling, dispersion term, vibrational entropy or narrowing of the gap by vibrations.", "lab_check": {"result": "This kind missed most of the marks that were set before it was compared with measurements. Only its levels passed. The figures are HSE06's, mostly for Si, Ge and GaN, and no gate oxide or silicon nitride was checked.", "levels": "Passed in HSE06 and DD-r²SCAN, and missed in the other two. 55 of 57 were found, and missed by 0.13 eV on average (10% of the gap), and by up to 0.67. DD-r²SCAN's missed by 0.13, HISS's by 0.18 and r²SCAN's by 0.28. Differences within a host missed by 0.14 eV, which is 90% of their mean size, though those over 0.2 eV had the right sign in 93% of pairs. The only three in oxides (Ga₂O₃ and ZnO) were all about 0.4 eV too shallow (34 to 71% of their depth). HSE06's gaps of GaN and AlN are 8% too narrow, and the other hybrids' 5 to 16% too wide. Oxides' gaps may be further off.", "relaxation_energies": "Missed. 20 were too large by 0.17 eV on average (53% of the measured mean), as an offset and not a factor, and the other hybrids' were larger still. In GaN about 0.07 eV of that comes from how the measured ones are defined. Changes within a host were good to 28%, and those over 0.1 eV had the right sign in 96% of pairs. Ten phonon energies were 37% too low, largely as they leave out the ions beyond the cell.", "light": "Missed. All 16 energies were too low, by 0.45 eV on average (17%; DD-r²SCAN's missed by 12% and HISS's by 11%) and by up to 1.3 in ZnO, though changes over 0.2 eV within a host all had the right sign. Ten widths in GaN were within 11% on average, but their order was unreliable.", "cross_sections": "Missed badly. 30 of 44 got a value. The 16 that release under three times their relaxation energy were off by a median factor of 10, and by up to 10⁵. The other 14 were off by a median factor of about 6,000, and by up to 10¹⁰ or more, nearly all too low, as were all 7 at attractive centres.", "barriers": "Missed. The cross-sections' own had a value for only 11, which missed by 0.02 eV on average, or as much as their size. Of the 16 classical barriers on the curves, 8 were under 0.1 eV, and the rest were 0.12 to 2.3 eV. So a high barrier or a small cross-section here doesn't show that the real capture is slow."}, "known_error": "A random sample, of 69 levels of 25 defects, was repeated in HSE06 in a cell about twice as large, at one k-point. In gaps over 2 eV the levels moved by 0.3% of the gap on average, the relaxation energies by 1.5% of their mean and the barriers by 5% of theirs. In narrower gaps those were 1.3%, 7% and 27%, the last mostly in a few cases. Cross-sections typically moved under twofold, but at worst by over 10⁵ (in Ge). By the later, fuller set of those repeats, about one in nine distances between the minima, and one in seven Huang–Rhys factors, moved by 10% or more. Searching 26 crossings in all coordinates changed their barriers by about 20% of their mean, and lowered 5 by over 0.1 eV. In a small cell, VASP's HSE06 repeated 172 sums of the two relaxation energies to 0.3% of their mean in the wider gaps, and to 0.5% in the narrower. In one more it ended in another electronic state, and was 55% higher. A barrier that rests on an extended curve is rough. Searching 47 defects again, with three times the random moves, found a state that was over 0.1 eV lower at 5 of their 154 stable charges (3%), all in oxides.", "definitions": "Q is the mass-weighted distance along the straight line from the higher charge's minimum (x = 0) to the lower's (x = 1). A charge's relaxation energy is its energy at the other's structure above its own minimum. Its phonon energy is from the cell's curvature along Q about that minimum, and its Huang–Rhys factor counts the phonons in its relaxation. A barrier on the curves is the least classical energy at which the two states meet, with the carrier at its band's edge. Tunnelling or a crossing off the line can make a real activation energy far lower, and a repulsive centre's field adds to it. Marcus's is (released − λ)²/4λ, for the mean relaxation energy λ, where the two are within twofold. A capture is inverted if it releases more than the final charge's relaxation energy. Light's energies are vertical ones, between the level and that band's edge. They're given where they lie in the gap and both charges keep the carrier on the defect, and don't show that it glows. A width is at half height, for a Gaussian. It takes one vibration along the line for all those in the cell, and so is narrower than they would give wherever soft and stiff ones both take part. A cross-section is for direct capture by many phonons alone, into one final structure, and is the coefficient over √(3kT/m), with the density-of-states mass. It leaves out capture through excited or hydrogen-like states, other vibrations, Auger capture and light, so a real one can be far larger. The carrier is taken to be in its band, though many oxides trap holes by themselves. A host's atom between the sites, with an empty site beside it, has sometimes just swung aside by about 1 Å, with its bonds whole. A small v is a vacancy.", "notes_with_values_in_HSE06_unless_they_name_another_method": ["In this host HSE06 traps a hole with no defect, about 0.11 eV from its band's edge. So a defect binds one only by as much as its level is deeper than that."], "band_gap_eV": {"HSE06": 5.72, "DD-r²SCAN": 6.58, "HISS": 6.58, "r²SCAN": 4.59}, "level_above_valence_band_eV": {"HSE06": 2.18, "DD-r²SCAN": 2.54, "HISS": 2.42, "r²SCAN": 1.79}, "distance_between_the_minima_u½Å": {"HSE06": 1.9, "DD-r²SCAN": 2.0, "HISS": 2.01, "r²SCAN": 1.75}, "longest_move_of_an_atom_Å": {"HSE06": 0.14, "DD-r²SCAN": 0.16, "HISS": 0.17, "r²SCAN": 0.12}, "part_of_each_relaxation_energy_from_ions_beyond_the_cell_eV": 0.28, "states": [{"charge": -1, "net_spin_μB": 4, "structure_in_HSE06": "One Co lies on a 7-fold site of Hf, with 6 O at 1.90 to 2.29 Å.", "relaxation_energy_eV": {"HSE06": 0.94, "DD-r²SCAN": 0.99, "HISS": 1.05, "r²SCAN": 0.8}, "phonon_energy_meV": {"HSE06": 41, "DD-r²SCAN": 41, "HISS": 42, "r²SCAN": 39}, "Huang_Rhys_factor": {"HSE06": 19.0, "DD-r²SCAN": 21.0, "HISS": 22.0, "r²SCAN": 17.0}}, {"charge": -2, "net_spin_μB": 3, "structure_in_HSE06": "One Co lies on a 7-fold site of Hf, with 7 O at 2.05 to 2.45 Å.", "relaxation_energy_eV": {"HSE06": 0.99, "DD-r²SCAN": 1.05, "HISS": 1.1, "r²SCAN": 0.86}, "phonon_energy_meV": {"HSE06": 39, "DD-r²SCAN": 39, "HISS": 40, "r²SCAN": 39}, "Huang_Rhys_factor": {"HSE06": 21.0, "DD-r²SCAN": 23.0, "HISS": 24.0, "r²SCAN": 18.0}}], "electron_capture": {"reaction": "Co_Hf(-1) + e⁻ → Co_Hf(-2)", "centre": "repulsive", "energy_released_eV": {"HSE06": 3.54, "DD-r²SCAN": 4.04, "HISS": 4.15, "r²SCAN": 2.79}, "barrier_rests_on_an_extended_curve_in": "HSE06, DD-r²SCAN, HISS and r²SCAN", "Marcus's_barrier_eV": {"HSE06": 1.71, "DD-r²SCAN": 2.23, "HISS": 2.2, "r²SCAN": 1.16}, "emitted_light_eV": {"HSE06": 2.55, "DD-r²SCAN": 2.99, "HISS": 3.05, "r²SCAN": 1.94}, "its_width_at_0_K_eV": {"HSE06": 0.55, "DD-r²SCAN": 0.55, "HISS": 0.57, "r²SCAN": 0.51}, "absorbed_light_that_frees_the_carrier_eV": {"HSE06": 4.49, "DD-r²SCAN": 5.03, "HISS": 5.21, "r²SCAN": 3.59}, "doubts_on_the_cross_section": "In HSE06 the capture releases over three times its relaxation energy, where one vibration gives far too little, and other routes usually take over.", "direct_multiphonon_cross_section_at_300_K_cm²": {"HSE06": "under 1e-24", "DD-r²SCAN": "under 1e-24", "HISS": "under 1e-24", "r²SCAN": "under 1e-24"}, "in_HSE06": {"coupling_eV_per_u½Å": 0.01, "coupling_taken_at": "Co_Hf(-2)", "Sommerfeld_factor_at_300_K": 0.009}}, "hole_capture": {"reaction": "Co_Hf(-2) + h⁺ → Co_Hf(-1)", "centre": "attractive", "energy_released_eV": {"HSE06": 2.18, "DD-r²SCAN": 2.54, "HISS": 2.42, "r²SCAN": 1.79}, "barrier_rests_on_an_extended_curve_in": "HSE06, DD-r²SCAN, HISS and r²SCAN", "Marcus's_barrier_eV": {"HSE06": 0.38, "DD-r²SCAN": 0.57, "HISS": 0.42, "r²SCAN": 0.28}, "emitted_light_eV": {"HSE06": 1.23, "DD-r²SCAN": 1.55, "HISS": 1.37, "r²SCAN": 0.99}, "its_width_at_0_K_eV": {"HSE06": 0.51, "DD-r²SCAN": 0.52, "HISS": 0.53, "r²SCAN": 0.48}, "absorbed_light_that_frees_the_carrier_eV": {"HSE06": 3.17, "DD-r²SCAN": 3.59, "HISS": 3.52, "r²SCAN": 2.65}, "doubts_on_the_cross_section": "With the coupling at Co_Hf(-2) instead, HSE06 gives 1.4e-20 cm². An attractive centre often captures much faster through its hydrogen-like states.", "direct_multiphonon_cross_section_at_300_K_cm²": {"HSE06": 3.8e-18, "DD-r²SCAN": 3.2e-20, "HISS": 8.9e-19, "r²SCAN": 3.4e-17}, "its_range_among_the_hybrids_in_decades": 2.1, "in_HSE06": {"coupling_eV_per_u½Å": 0.0085, "coupling_taken_at": "Co_Hf(-1)", "Sommerfeld_factor_at_300_K": 30.0, "coefficient_at_300_K_cm³_per_s": 2.5e-11, "cross_section_cm²": {"150 K": 1.8e-18, "450 K": 1.2e-17}, "its_activation_energy_near_300_K_eV": 0.06}}, "agreement_between_methods": {"the_level_lies": {"in the gap's lower half": "HSE06, DD-r²SCAN, HISS and r²SCAN"}, "the_lower_barrier_on_the_curves_is": {"the hole's": "HSE06, DD-r²SCAN, HISS and r²SCAN"}, "the_electron's_capture_is": {"inverted": "HSE06, DD-r²SCAN, HISS and r²SCAN"}, "the_hole's_capture_is": {"inverted": "HSE06, DD-r²SCAN, HISS and r²SCAN"}, "range_of_λ_among_the_hybrids_as_percent_of_its_mean": 11}, "atoms_in_HSE06": {"orbital_that_takes_the_carrier": "By Löwdin's projections at x = 0.5 and one k-point, which can make like atoms differ, it has 83% on Co1 (mostly d), and 0% on the half of the atoms that is furthest from the defect.", "bonds_and_near_distances_that_change_most_Å_from_-1_to_-2": ["O2–Co1 1.933 → 2.085", "O1–Co1 1.903 → 2.052", "O3–Co1 2.015 → 2.155", "O4–Co1 2.154 → 2.262", "Hf1–O2 2.067 → 1.982", "Hf2–O1 2.044 → 1.972"], "columns": "atom | place at x = 0, in Å from the defect's middle | move to x = 1, in Å | moments at x = 0 and 1, in μB | Bader charges likewise", "nearest_atoms": ["Co1 | 0.00 0.00 0.00 | -0.11 -0.04 -0.06 | 3.19 2.72 | 1.81 1.44", "O1 | 1.53 -1.11 0.19 | 0.09 0.00 -0.01 | 0.18 0.04 | -1.28 -1.33", "O2 | 0.97 1.47 -0.81 | 0.06 0.06 -0.04 | 0.16 0.03 | -1.29 -1.33", "O3 | 0.64 0.66 1.79 | -0.01 0.01 0.04 | 0.13 0.04 | -1.30 -1.33", "O4 | -1.66 1.08 0.85 | -0.12 0.05 0.07 | 0.08 0.03 | -1.38 -1.40", "O5 | -0.78 -1.45 -1.53 | -0.03 -0.05 -0.04 | 0.06 0.03 | -1.37 -1.38", "O6 | -1.23 -1.59 1.11 | -0.05 -0.03 0.01 | 0.04 0.02 | -1.37 -1.38", "O7 | -1.36 1.12 -1.84 | 0.00 -0.01 0.02 | 0.03 0.02 | -1.37 -1.39", "Hf1 | 2.70 2.56 -0.54 | -0.01 0.00 -0.02 | 0.01 0.01 | 2.77 2.75", "Hf2 | 2.73 -2.59 -0.55 | 0.01 0.02 0.01 | 0.02 0.01 | 2.76 2.74"]}, "curves_in_HSE06": {"columns": "x | Q in u½Å | the cell's energy in eV above its own minimum, of Co_Hf(-1) | of Co_Hf(-2). Brackets mark a point that the curve leaves out, as one charge's electrons are changing their state there or before it, and a dash one that wasn't obtained.", "points": ["-1.73 | -3.28 | 2.620 | –", "-1.30 | -2.47 | 1.418 | (4.069)", "-0.88 | -1.67 | 0.618 | 2.642", "-0.45 | -0.85 | 0.153 | 1.526", "0.00 | 0.00 | 0.000 | 0.709", "0.25 | 0.47 | 0.044 | 0.393", "0.50 | 0.95 | 0.173 | 0.172", "0.75 | 1.42 | 0.379 | 0.042", "1.00 | 1.90 | 0.658 | 0.000", "1.45 | 2.76 | (1.312) | 0.134", "1.96 | 3.72 | – | 0.592", "2.49 | 4.72 | – | 1.394", "3.05 | 5.79 | – | 2.597"]}, "host_crystal": {"primitive_cell_Å": ["5.1136 0.0000 -0.0068", "0.0000 5.1816 0.0000", "-0.8647 0.0000 5.2237"], "supercell_matrix": [[-1, 2, -1], [1, 2, 1], [2, -1, -1]], "nearest_image_Å": 12.4, "means_over_directions_in_r²SCAN": {"optical_permittivity": 4.55, "static_permittivity": 17.6, "mean_longitudinal_optical_phonon_meV": 83}, "masses_of_one_band_and_valley_in_HSE06": {"electron": {"density_of_states": 1.6, "harmonic_mean": 1.3}, "hole": {"density_of_states": 3.1, "harmonic_mean": 2.7}}}, "run_times": ["HSE06 relaxation and search for lower electronic states in our DFT code, 3 runs (144 atoms): 46 to 99 s each on one H100.", "HSE06 in our DFT code: both charges' relaxations, the points of both curves, and the searches for lower electronic states (144 atoms): 466 s on one H100.", "HSE06 relaxation of the perfect supercell, and band edges in the primitive cell, in our DFT code (144 atoms): 19 s on one H200.", "HSE06 electron–phonon couplings with the band edges in our DFT code (144 atoms): 284 s on one H100.", "DD-r²SCAN in our DFT code: both charges' relaxations, the points of both curves, and the searches for lower electronic states (144 atoms): 559 s on one H100.", "DD-r²SCAN relaxation of the perfect supercell, and band edges in the primitive cell, in our DFT code (144 atoms): 17 s on one H200.", "HISS in our DFT code: both charges' relaxations, the points of both curves, and the searches for lower electronic states (144 atoms): 498 s on one H100.", "HISS relaxation of the perfect supercell, and band edges in the primitive cell, in our DFT code (144 atoms): 49 s on one H200.", "r²SCAN in our DFT code: both charges' relaxations, the points of both curves, and the searches for lower electronic states (144 atoms): 2,609 s on 32 vCPUs (Intel Xeon).", "r²SCAN relaxation of the perfect supercell, and band edges in the primitive cell, in our DFT code (144 atoms): 20 s on 32 vCPUs (AMD EPYC)."]}